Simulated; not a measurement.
{"formula": "Hf4C3", "space_group": "R-3m", "property": "Raman spectrum", "method": {"name": "harmonic modes at Γ, from force constants by perturbation theory in r²SCAN", "program": "The DFT code, with our own scripts for the modes and their symmetries", "known_error": "In our tests on 8 metals, half of 23 measured Raman lines were met within 2.1%, but three were 13 to 15% off."}, "notes": ["Only a few kinds of bond are examined in naming a mode's motion, so it may also stretch others.", "The lines' areas aren't calculated.", "The k-points can move a metal's low modes far: in our tests a denser mesh raised one by half in one metal, and made a large imaginary one real in another.", "The values leave out spin–orbit coupling."], "caution": "Some of these results are doubtful; see the notes after them.", "values": {"lines_allowed_by_symmetry": 6, "strongest_line_cm-1": null, "strongest_line_percent_of_area": null, "strongest_line_efficiency_1e-9_per_cm_per_sr": null, "total_efficiency_1e-9_per_cm_per_sr": null, "lines": [{"frequency_cm-1": 67, "symmetry": "Eg", "kinetic_energy_and_motion": "Hf 97%"}, {"frequency_cm-1": 124, "symmetry": "A1g", "kinetic_energy_and_motion": "Hf 99%"}, {"frequency_cm-1": 138, "symmetry": "Eg", "kinetic_energy_and_motion": "Hf 100%"}, {"frequency_cm-1": 228, "symmetry": "A1g", "kinetic_energy_and_motion": "Hf 100%"}, {"frequency_cm-1": 527, "symmetry": "Eg", "kinetic_energy_and_motion": "C 97%; stretches Hf–C"}, {"frequency_cm-1": 552, "symmetry": "A1g", "kinetic_energy_and_motion": "C 99%; stretches Hf–C"}], "optical_modes_by_where_symmetry_allows_them": {"Raman": "3A1g + 3Eg", "infrared": "3A2u + 3Eu"}}, "structure": {"cell": {"a": 3.29, "c": 31.862}, "sites": [["Hf", "6c", 0, 0, 0.1226], ["Hf", "6c", 0, 0, 0.2926], ["C", "3a", 0, 0, 0], ["C", "6c", 0, 0, 0.4189]], "relaxed_in": "r²SCAN", "starting_structure": "a calculated one from the Open Quantum Materials Database"}, "ground_state": {"method": "r²SCAN", "program": "dft", "energy_above_hull_meV_per_atom": 36, "magnetic_order": "none"}, "notes_on_the_results": {"notes": ["In r²SCAN the crystal has no gap, so any laser would be in resonance.", "A separate calculation of its harmonic spectrum, by frozen waves, found no imaginary mode at its own wavevectors."]}, "run_times": {"this_property": ["r²SCAN DFPT Γ-point phonons with their ground state (7 atoms, 1,024 k-points): 16 min on 16 vCPUs (AMD EPYC)."]}}